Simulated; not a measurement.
{"formula": "CaReO4Cl·2H2O", "space_group": "Cmcm", "property": "surface energy and band edges", "of": {"face": "(0 0 1)", "terminations": ["O, with CaReO2Cl at 1.38 Å beneath it as cut", "2 H, with 2 O at 0.44 Å beneath it as cut"]}, "method": {"name": "r²SCAN on a slab, with HSE06 for the band edges that are marked so", "program": "dft", "known_error": "In our tests on ten faces, ionisation energies were on average 0.4 eV off in HSE06 and 0.8 in r²SCAN, and up to 1.1 and 1.7 too low (MgO), and seven faces' affinities 0.3 and 0.4 eV off on average, and up to 0.9 and 1.2; the surface energy is untested."}, "notes": ["The band edges are the crystal's own, and leave out the face's states in the gap, which either side may hold.", "The cut isn't flat, but goes round some atoms.", "The slab's two sides differ, so its energy and stress are their means, and any pair of numbers is in the order of the terminations.", "The slab is bare and stoichiometric. A learned potential (PET-OMat) chose its cut and starting positions, from which r²SCAN relaxed it, with its middle held. A reconstruction may have been missed.", "The values leave out spin–orbit coupling.", "The remaining notes are on the crystal's structure and ground state.", "The gap in r²SCAN is typically 20 to 30% too narrow, by our tests."], "caution": "Some of these results are doubtful; see the notes after them.", "values": {"mean_surface_energy_J_per_m2": 0.35, "ionisation_energy_eV": [7.45, 7.39], "electron_affinity_eV": [3.77, 3.71], "ionisation_energy_hse06_eV": [8.06, 8.0], "electron_affinity_hse06_eV": [3.47, 3.41], "filled_surface_states_above_valence_top_eV": 0.6, "mean_tensile_surface_stress_averaged_over_directions_N_per_m": 0.5, "outer_atoms_move_out_from_slab_middle_A": [{"O": 0.17}, {"H": {"least": -1.1, "greatest": -0.25}}]}, "structure": {"cell": {"a": 7.033, "b": 14.19, "c": 6.653}, "sites": [["Ca", "4c", 0, 0.091, 0.25], ["Re", "4c", 0, 0.742, 0.25], ["O", "8e", 0.2024, 0, 0], ["O", "8f", 0, 0.1853, 0.5424], ["O", "8g", 0.1989, 0.6711, 0.25], ["H", "16h", 0.2101, 0.4556, 0.0658], ["Cl", "4c", 0, 0.3848, 0.25]], "relaxed_in": "r²SCAN", "starting_structure": "a measured one from the Crystallography Open Database", "slab": {"atoms": 156, "thickness_A": 20.0, "surface_cell": {"a": 7.03, "b": 14.19, "gamma": 90.0}}}, "ground_state": {"method": "r²SCAN", "program": "dft", "energy_above_hull_meV_per_atom": 0, "magnetic_order": "none"}, "notes_on_the_results": {"notes": ["Relaxing doubles the face's cell.", "It moves H atoms by up to 1.6 Å, so the values are of a face that has rearranged, and may no longer end as it was cut.", "The cut breaks 8.0 Ca–O (2.36 to 2.54 Å) bonds per nm², besides 4.0 H–Cl (2.17 Å) contacts, for the two new faces together."]}, "run_times": {"this_property": ["The learned potential PET-OMat, first guess at the structure, which DFT may not use (26 atoms): 13 s on 4 vCPUs (AMD EPYC).", "The learned potential PET-OMat, screening and relaxations of candidate slabs, 3 runs (at most 128 atoms): from 3.7 min (1 face) to 20 min (12 faces) on 16 vCPUs (AMD EPYC), summing to 33 min.", "r²SCAN relaxation in a fixed cell, 8 runs (cell with vacuum): from 23 s (52 atoms, 9 k-points, 6 steps) to 2.1 min (156 atoms, 6 k-points, 7 steps) on 16 vCPUs (AMD EPYC), summing to 6.7 min.", "r²SCAN single point, 12 runs: from 10 s (52 atoms, 24 k-points) to 71 s (156 atoms, 6 k-points, cell with vacuum) on 16 vCPUs, summing to 5.9 min.", "r²SCAN single point, 4 runs: from 15 s (26 atoms, 48 k-points) to 48 s (52 atoms, 4 k-points, cell with vacuum) on 4 vCPUs, summing to 2.1 min.", "r²SCAN single point with band energies, 4 runs (cell with vacuum): from 40 s (78 atoms, 12 k-points, bands at 16 k-points) to 2.5 min (156 atoms, 6 k-points, bands at 17 k-points) on 16 vCPUs (AMD EPYC), summing to 5.6 min.", "r²SCAN single point with band energies, 2 runs (26 atoms, bands at 1 k-point): 9 s (3×3×3 k-mesh) and 12 s (36 k-points) on 4 vCPUs (AMD EPYC).", "HSE06 single point with band energies (26 atoms, 3×3×3 k-mesh, bands at 3 k-points): 22 s on 16 vCPUs (AMD EPYC).", "HSE06 single point, 4 runs (cell with vacuum): from 32 s (52 atoms, 4 k-points) to 75 s (104 atoms, 2 k-points) on 16 vCPUs, summing to 3.2 min.", "Together these used 15 vCPU-hours.", "These runs were for 4 cuts of its faces together."]}}